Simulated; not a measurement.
{"formula": "C16H6O10V2", "space_group": "I4_122", "property": "electric field gradients and quadrupole couplings", "method": {"name": "r²SCAN+rVV10", "program": "dft", "known_error": "In our tests on 74 crystals, none a known magnet or with a U, 83 quadrupole couplings lay typically 10% from the measured ones, but small ones can be far off, and in four salts with nearly degenerate d orbitals Fe's Mössbauer splittings were mostly 1.6 to 3 times too large."}, "notes": ["The gradients are for atoms at rest. Vzz is the tensor's principal value of largest size. A coupling is the size of eQVzz/h, for the isotope's tabulated quadrupole moment Q (Stone, IAEA, INDC(NDS)-0833, 2021). A site's number counts its element's sites in the structure's order.", "The gradients are those of the magnetic state, whose order, uneven filling of the orbitals or slight distortion can give a site a gradient or an asymmetry that the structure's symmetry forbids. Where it makes a site's atoms differ, the largest is given. An NQR line leaves out the hyperfine field of that order, which would split it.", "Our tests had no ²H. Where water or a CH₃, NH₃ or NH₄ group turns, a measured coupling is an average, and can be far smaller.", "The remaining notes are on the crystal's structure and ground state.", "Without a U, the gap in r²SCAN+rVV10 of a compound with moments on an open d shell can be several times too narrow.", "r²SCAN+rVV10 can choose the wrong magnetic order, or give one to a crystal that really has none."], "caution": "Some of these results are doubtful; see the notes after them.", "structure": {"cell": {"a": 15.008, "c": 11.866}, "sites": [["V", "8e", 0.1983, 0.8017, 0], ["H", "8c", 0, 0, 0.1098], ["H", "16g", 0.0707, 0.6245, 0.8288], ["C", "8c", 0, 0, 0.201], ["C", "8c", 0, 0, 0.4381], ["C", "16g", 0.0402, 0.5689, 0.8721], ["C", "16g", 0.0422, 0.5677, 0.9893], ["C", "16g", 0.0924, 0.6391, 0.0481], ["O", "8f", 0.7594, 0.25, 0.125], ["O", "16g", 0.1044, 0.711, -0.0062], ["O", "16g", 0.12, 0.6232, 0.146]], "relaxed_in": "r²SCAN+rVV10", "starting_structure": "a measured one from the Crystallography Open Database"}, "values": {"sites": {"V": {"Vzz_1e21_V_per_m2": 2.43, "asymmetry": 0.48, "Vzz_axis": "at 41° to its shortest bond (to O)", "isotope": "51V", "quadrupole_coupling_size_MHz": 3.06, "highest_NQR_line_MHz": 0.639}, "H1": {"Vzz_1e21_V_per_m2": 2.89, "asymmetry": 0.04, "isotope": "2H", "quadrupole_coupling_size_MHz": 0.2, "highest_NQR_line_MHz": 0.152}, "H2": {"Vzz_1e21_V_per_m2": 2.85, "asymmetry": 0.05, "isotope": "2H", "quadrupole_coupling_size_MHz": 0.197, "highest_NQR_line_MHz": 0.15}, "C1": {"Vzz_1e21_V_per_m2": 3.51, "asymmetry": 0.08}, "C2": {"Vzz_1e21_V_per_m2": 2.64, "asymmetry": 0.34}, "C3": {"Vzz_1e21_V_per_m2": 3.38, "asymmetry": 0.02}, "C4": {"Vzz_1e21_V_per_m2": 2.23, "asymmetry": 0.63}, "C5": {"Vzz_1e21_V_per_m2": 3.61, "asymmetry": 0.61}, "O1": {"Vzz_1e21_V_per_m2": 1.74, "asymmetry": 0.86, "isotope": "17O", "quadrupole_coupling_size_MHz": 1.07, "highest_NQR_line_MHz": 0.291}, "O2": {"Vzz_1e21_V_per_m2": 11.0, "asymmetry": 0.99, "isotope": "17O", "quadrupole_coupling_size_MHz": 6.84, "highest_NQR_line_MHz": 1.81}, "O3": {"Vzz_1e21_V_per_m2": -11.3, "asymmetry": 0.81, "isotope": "17O", "quadrupole_coupling_size_MHz": 7.02, "highest_NQR_line_MHz": 1.92}}}, "ground_state": {"method": "r²SCAN+rVV10", "program": "dft", "energy_above_hull_meV_per_atom": 181, "magnetic_order": "ferromagnetic", "kind_of_order_is_decided_in_this_method": false}, "notes_on_the_results": {"notes": ["By Löwdin's projections, V's d orbitals hold 3.15 electrons, and dxy + dx²−y² − (dxz + dyz)/2 − dz² is +0.30, with z along the axis of Vzz. These counts move charge from anions to cations, so they compare only between sites with like neighbours, and to about 0.03 electron. A positive imbalance makes Vzz more positive, but uneven p orbitals, which aren't counted, often outweigh it.", "Where the asymmetry is near 1, Vzz's sign and axis say little.", "The remaining notes are on the crystal's structure and ground state.", "The magnetic order is undecided, since the lowest states are too close to rank with confidence."]}, "run_times": {"this_property": ["r²SCAN+rVV10 single point with electric field gradients, with its SCF unconverged, 2 runs (68 atoms, 96 k-points, spin-polarised): 21 to 42 min each on 16 vCPUs (AMD EPYC).", "r²SCAN+rVV10 single point with electric field gradients (68 atoms, 96 k-points, spin-polarised): 9.8 min on 32 vCPUs (AMD EPYC).", "r²SCAN+rVV10 single point, with its SCF unconverged (68 atoms, 96 k-points, spin-polarised): 23 min on 16 vCPUs (AMD EPYC).", "r²SCAN+rVV10 single point (68 atoms, 96 k-points, spin-polarised): 11 min on 32 vCPUs (AMD EPYC).", "Together these used 34 vCPU-hours."]}}